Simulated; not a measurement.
{"formula": "Y2NbMnSi2", "space_group": "P-4m2", "property": "Bader charges", "method": {"name": "r²SCAN, with Bader's analysis of the density", "program": "our DFT code", "known_error": "In our tests on over 100 crystals, our DFT code's and VASP's mean charges of an element differed by 0.01 e in the median, and by about 0.3 e at most, in perchlorates, where our DFT code's match a calculation with all the electrons."}, "notes": ["A Bader charge is not an oxidation state: in a salt it's usually smaller, and in an alloy it also counts how the atoms share the space.", "Our own script averages the atoms' charges, and gives any maximum of the density on a bond between two like atoms of a non-metal or metalloid to those atoms.", "Electrons between the atoms, as in an electride, count as an atom's unless the density has a maximum there.", "The remaining notes are on the crystal's structure and ground state.", "r²SCAN can give a metal moments that are too large, or that the real one lacks, and can choose the wrong order."], "structure": {"cell": {"a": 3.992, "c": 7.547}, "sites": [["Y", "2g", 0, 0.5, 0.3462], ["Nb", "1a", 0, 0, 0], ["Mn", "1b", 0.5, 0.5, 0], ["Si", "2g", 0, 0.5, 0.7699]], "relaxed_in": "r²SCAN", "starting_structure": "a calculated one from the Open Quantum Materials Database"}, "values": {"mean_charges_e": {"Y": 1.51, "Nb": 0.61, "Mn": 0.09, "Si": -1.86}, "mean_basin_volumes_Å3": {"Y": 17.2, "Nb": 17.1, "Mn": 14.8, "Si": 27.1}}, "ground_state": {"method": "r²SCAN", "program": "our DFT code", "energy_above_hull_meV_per_atom": 58, "magnetic_order": "ferromagnetic"}, "run_times": {"this_property": ["Our DFT code, r²SCAN single point with Bader charges (6 atoms, 810 k-points, spin-polarised): 73 s on 4 vCPUs (AMD EPYC)."]}}